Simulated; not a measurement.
{"formula": "Ga2O3", "space_group": "P6_3/mmc", "property": "phonon spectrum", "method": {"name": "harmonic phonons by finite displacements in r²SCAN", "program": "The DFT code for the forces and phonopy 4.13 for the interpolation, with our own scripts for the force constants and sums", "known_error": "In our tests of r²SCAN on insulators without moments, the highest optical frequency at Γ, without any longitudinal shift, was typically 1.3% from the measured one (91 crystals) and the entropy at 298 K 1.2% (62), with nine in ten within about 6 and 4%, but one soft polar mode was 30% too low."}, "notes": ["The force constants are from frozen waves at 8 distinct wavevectors, on a superlattice that is at least 10 Å across.", "The LO–TO splitting is from Born charges and ε∞ found by perturbation theory with r²SCAN.", "The optical frequencies at Γ are without the shift of the longitudinal modes.", "The sums over the modes are given whether or not the crystal survives to each temperature, and leave out anharmonicity and thermal expansion.", "An instability between the calculated wavevectors could be missed, as could a weak one to a uniform strain.", "The Debye temperature is that of a Debye spectrum with the same mean frequency, and can lie far from the usual one, which rests on the sound waves.", "The dispersion's lines are in the reciprocal axes of the conventional cell, and run from Γ up to the wave that doubles the primitive cell. A point with * is interpolated, which is least sure for the lowest branches, and can make a real mode imaginary. At ζ = 0 the longitudinal modes have their shift for that direction.", "The remaining notes are on the crystal's structure and ground state.", "The gap in r²SCAN is typically 20 to 30% too narrow, by our tests."], "caution": "The crystal's structure or ground state is in some doubt; see the notes after the results.", "values": {"has_imaginary_modes": false, "highest_frequency_cm-1": 803, "optical_frequencies_at_gamma_cm-1": [95, 95, 106, 106, 134, 134, 170, 193, 195, 280, 314, 314, 321, 321, 362, 362, 365, 365, 429, 555, 651, 653, 672, 717, 717, 717, 717], "highest_longitudinal_frequency_at_gamma_cm-1": 803, "frequencies_at_zone_boundary_cm-1": {"A": [56, 56, 56, 56, 104, 104, 126, 126, 126, 126, 257, 257, 317, 317, 317, 317, 364, 364, 364, 364, 428, 428, 652, 652, 669, 669, 717, 717, 717, 717], "M": [108, 121, 149, 150, 156, 162, 163, 167, 229, 244, 299, 305, 312, 351, 352, 370, 421, 425, 426, 428, 440, 467, 549, 570, 578, 593, 734, 735, 774, 776], "L": [129, 129, 137, 137, 157, 157, 164, 164, 233, 233, 309, 309, 323, 323, 370, 370, 419, 419, 423, 423, 458, 458, 557, 557, 588, 588, 734, 734, 775, 775]}, "dispersion_cm-1": {"(ζ, 0, 0)": {"ζ = 0": [0, 0, 0, 95, 95, 106, 106, 134, 140, 170, 193, 195, 280, 314, 314, 321, 362, 362, 365, 365, 429, 494, 555, 651, 653, 672, 717, 717, 717, 803], "ζ = 1/4*": [84, 90, 132, 133, 135, 156, 167, 183, 202, 233, 248, 266, 270, 278, 311, 318, 368, 371, 399, 400, 479, 505, 533, 557, 620, 635, 725, 729, 790, 797], "ζ = 1/2": [108, 121, 149, 150, 156, 162, 163, 167, 229, 244, 299, 305, 312, 351, 352, 370, 421, 425, 426, 428, 440, 467, 549, 570, 578, 593, 734, 735, 774, 776]}, "(ζ, ζ, 0)": {"ζ = 0": [0, 0, 0, 95, 95, 106, 106, 134, 140, 170, 193, 195, 280, 314, 314, 321, 362, 362, 365, 365, 429, 494, 555, 651, 653, 672, 717, 717, 717, 803], "ζ = 1/3": [128, 128, 136, 139, 213, 217, 217, 247, 247, 260, 260, 275, 341, 358, 358, 374, 382, 382, 424, 438, 512, 521, 533, 533, 567, 567, 751, 751, 768, 768], "ζ = 1/2": [108, 121, 149, 150, 156, 162, 163, 167, 229, 244, 299, 305, 312, 351, 352, 370, 421, 425, 426, 428, 440, 467, 549, 570, 578, 593, 734, 735, 774, 776]}, "(0, 0, ζ)": {"ζ = 0": [0, 0, 0, 95, 95, 106, 106, 134, 134, 193, 195, 279, 314, 314, 321, 321, 362, 362, 365, 365, 428, 429, 651, 653, 665, 672, 717, 717, 717, 717], "ζ = 1/4*": [29, 29, 53, 79, 79, 116, 116, 132, 132, 152, 230, 273, 315, 315, 320, 320, 362, 362, 365, 365, 428, 429, 651, 653, 666, 671, 717, 717, 717, 717], "ζ = 1/2": [56, 56, 56, 56, 104, 104, 126, 126, 126, 126, 257, 257, 317, 317, 317, 317, 364, 364, 364, 364, 428, 428, 652, 652, 669, 669, 717, 717, 717, 717]}}, "density_of_states": {"bin_width_cm-1": 50, "percent_of_modes": [0, 2, 12, 11, 10, 7, 7, 12, 5, 5, 5, 6, 3, 0, 7, 7, 0]}, "mean_frequency_cm-1": 379, "mean_frequency_by_element_cm-1": {"Ga": 230, "O": 478}, "debye_temperature_of_the_mean_frequency_K": 727, "widest_gap_cm-1": 45, "branch_groups": [{"branches": 26, "range_cm-1": [0, 672], "kinetic_energy_percent": {"O": 55, "Ga": 45}}, {"branches": 4, "range_cm-1": [717, 803], "kinetic_energy_percent": {"O": 90, "Ga": 10}}], "zero_point_energy_meV_per_atom": 70.4, "vibrational_free_energy_meV_per_atom": {"50 K": 70, "100 K": 69, "200 K": 61, "298 K": 46, "600 K": -35, "1000 K": -197}, "vibrational_entropy_J_per_K_mol_atoms": {"50 K": 0.8, "100 K": 3.8, "200 K": 11.3, "298 K": 17.9, "600 K": 32.7, "1000 K": 44.7}, "isochoric_heat_capacity_J_per_K_mol_atoms": {"50 K": 2.2, "100 K": 7.1, "200 K": 14.5, "298 K": 18.6, "600 K": 22.9, "1000 K": 24.2}, "isochoric_specific_heat_at_298_K_J_per_g_K": 0.496, "mean_on_site_force_constant_N_per_m": {"Ga": 297, "O": 248}, "rms_displacement_along_one_axis_at_298_K_Å": {"Ga": 0.066, "O": 0.071}, "rms_displacement_along_one_axis_at_0_K_Å": {"Ga": 0.037, "O": 0.052}, "rms_displacement_by_axis_at_298_K_Å": {"Ga": {"c": 0.076, "perpendicular to c": 0.061}, "O": {"c": 0.072, "perpendicular to c": 0.07}}}, "measured": ["Measured on Ga2O3 (C2/m): Debye temperature 738 K.", "Measured on Ga2O3 (C2/m): Debye temperature 562 K (single crystal, from elastic constants measured by resonant ultrasound spectroscopy).", "Measured on Ga2O3 (C2/m): heat capacity 91.8 J/(mol K) (298 K).", "Measured on Ga2O3 (rhombic): heat capacity 92.1 J/(mol K) (298 K).", "Measured on Ga2O3 (beta, monoclinic, C2/m): highest zone-centre phonon 767.3 cm⁻¹ (293 K, polarized micro-Raman).", "Measured on Ga2O3 (β, monoclinic, C2/m): standard entropy 85 J/(mol K).", "Measured on Ga2O3 (C2/m): standard entropy 84.97 J/(mol K) (298 K).", "Measured on Ga2O3 (C2/m): standard entropy 84.68 J/(mol K) (298 K)."], "structure": {"cell": {"a": 3.144, "c": 11.899}, "sites": [["Ga", "2a", 0, 0, 0], ["Ga", "2c", "1/3", "2/3", 0.25], ["O", "2b", 0, 0, 0.25], ["O", "4f", "1/3", "2/3", 0.0808]], "relaxed_in": "r²SCAN", "starting_structure": "a calculated one from the Alexandria database"}, "ground_state": {"method": "r²SCAN", "program": "dft", "energy_above_hull_meV_per_atom": 82, "magnetic_order": "none"}, "notes_on_the_results": {"notes": ["The zone's boundary is listed only where a wave doubles the cell. The softest mode there has 77% of its kinetic energy on Ga and 23% on O, and moves the atoms mostly perpendicular to c. Ga moves furthest.", "The remaining notes are on the crystal's structure and ground state.", "The crystal lies 82 meV per atom above another structure of this formula, a measured one (COD 2004987) in space group C2/m."]}, "run_times": {"this_property": ["r²SCAN single point (10 atoms, 432 k-points): 17 s on 4 vCPUs (Intel Xeon).", "r²SCAN single point, 37 runs: from 11 s (10 atoms, 432 k-points) to 2.1 min (60 atoms, 72 k-points) on 16 vCPUs (Intel Xeon), summing to 27 min.", "r²SCAN DFPT permittivity and Born charges with their ground state (10 atoms, 243 k-points, further k-points of its own for the field's response): 10 s on 16 vCPUs (Intel Xeon).", "phonopy, phonon spectrum and thermal properties from given force constants (10 atoms): 2 s on 4 vCPUs (Intel Xeon).", "phonopy, phonon density of states from given force constants (10 atoms): 2 s on 4 vCPUs (Intel Xeon).", "phonopy, phonon dispersion from given force constants (10 atoms): 2 s on 4 vCPUs (Intel Xeon).", "Together these used 7.3 vCPU-hours."]}}